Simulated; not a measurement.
{"property": "hyperfine couplings of a paramagnetic defect, as ESR and ENDOR would see them", "host": "β-Ga₂O₃", "formula": "Ga2O3", "defect": "Ag on a site of Ga", "symbol": "Ag_Ga", "charge": 1, "spin_S": "1/2", "lies_on": "site 2 of Ga's 2 kinds (6 O at a mean 2.00 Å in the crystal)", "method": "Every coupling is calculated by DFT, and not measured, in the plane-wave PAW program VASP 6.6.1 (a patched build), with the tensors as in Szász, Hornos, Marsman and Gali (Phys. Rev. B 88, 075202). Each is under its method's name: the screened hybrid HSE06; DD-PBE0, an unscreened hybrid with a share of 1/ε∞ = 0.265 of exact exchange (with ε∞ from r²SCAN in our DFT code); the meta-GGA r²SCAN; or the GGA PBEsol. With less exact exchange a trapped carrier tends to spread further. The cell has 170 sites, on r²SCAN's lattice from our DFT code, with the Γ point alone, a cutoff of 405 eV and the PAW files Ag_sv_GW, Ga_d_GW and O. The starting structure and the spin came from an earlier search over sites, shapes and spins, in r²SCAN and HSE06 in our DFT code. HSE06 relaxed it at that spin, aiming at forces under 0.05 eV/Å. Each method was then made self-consistent at that one structure and spin, from HSE06's orbitals. The contact term includes VASP's perturbative term for the core's polarisation at Ag and O, which VASP finds with a GGA's potential in every method. It leaves out the frozen core's polarisation at Ga. The calculation is scalar-relativistic, with no spin–orbit coupling, and so has no g shift and no orbital term. It has no vibrations either. Nuclear spins, moments and abundances are from EasySpin's table, after Stone (IAEA INDC(NDS)-0658 and 0650).", "lab_check": "For transition-metal guests' own nuclei, the method missed its check against 28 measured couplings: HSE06's median error in a coupling's size was 39%, with 8 within 30%. DD-PBE0's was 39%, r²SCAN's 51% and PBEsol's 48%. Even the 16 d³ and d⁵ ions of V to Fe, which have little orbital moment, were all too small in size in HSE06, by 30 to 57%. The 5 d⁷ and d⁸ ions of Co, Ni and Cu, whose orbital term is left out, were all too large, by 15 to 216%. For nuclei other than transition-metal guests' own, the method passed its check against 73 measured couplings of 45 centres: HSE06's median error in a coupling's size was 7%, with 65 within 30%. DD-PBE0's was 7%, r²SCAN's 10% and PBEsol's 19%. HSE06's median error in 16 measured quadrupole couplings' sizes was 8%, and 58 of 71 centres had the point group of their source's model. Signs weren't checked, and many of the measured values were read from abstracts or from others' tables. Another 8 measured centres have no finished calculation.", "known_error": "In tests in HSE06 on a few centres, the largest coupling of the atom with the most spin changed by up to 7% in a cell twice as large (5 centres, in SiC, AlN, Si₃N₄ and HfO₂), by up to 3% with a higher cutoff and finer grids (9 centres), and by under 1% when relaxed further (10). In the first two of those tests, weaker couplings changed by up to 11% and 6%. All of those were at the Γ point. For five more centres in smaller cells of InGaZnO₄, In₂O₃ and ZnO, three of them at a mean-value point, the higher cutoff and finer grids changed none by over 4%. In narrower gaps the spin reaches further, and the errors are larger: for Se⁺ in Si, in PBEsol, 512 sites on a mesh changed the nearest Si's coupling by about 20%, and a weaker one by over a factor of two. Each PAW file was tested on a few small radicals or free ions, against all-electron X2C in PySCF in the same functional, with the coupling's operator by our own code. Each isotope below has VASP's error in a for the worst test with s-like spin, and for the worst with pure p or d spin, whose a comes from polarisation alone, where there was such a test. Those errors are percentages of the all-electron HSE06 value, and a positive one lies on the side away from zero. With p or d spin, much of r²SCAN's and PBEsol's difference from HSE06 in a is this error in the core's treatment, so b and the atoms' spins compare the functionals more fairly. The field gradients weren't tested in that way. Quadrupole couplings of B, Zn, Ga, Ge and In may be somewhat off. Searching 47 defects again, with three times the random moves, found a state that was over 0.1 eV lower at 5 of their 154 stable charges (3%), all in oxides.", "definitions": "Couplings are for H = S·A·I, with the state's whole spin S, and include the sign of the isotope's magnetic moment. The isotropic part a is the contact term. The axial part b is half of the dipolar principal value of largest size, so an axial tensor has a + 2b along its axis and a − b across it. At g = 2, 28.0 MHz splits a line by 1 mT. Vzz is the electric field gradient's principal value of largest size, and η is |Vxx − Vyy|/|Vzz|. In the methods other than HSE06, b and Vzz are from the principal values whose axes lie nearest to HSE06's. An atom's spin is the net spin, in electrons, of all the space that is nearer to it than to any other atom, so a vacancy's is shared among its neighbours. The parts by angular momentum are those within its PAW sphere, which misses much of a diffuse orbital and can take in some of a neighbour's. Places are in Å from the defect's middle. They and the axes are in the Cartesian frame of the primitive cell below. A small v is a vacancy.", "notes": ["Spin lies in the d shell of Ag. Except in high-spin d⁵ and octahedral d³, the missing orbital term can change its couplings by up to a factor of three, or even their sign."], "structure_in_HSE06": {"in_words": "One Ag lies on a 6-fold site of Ga, with 6 O at 1.98 to 2.22 Å.", "atoms_as_element_x_y_z_spin": ["Ag 0.00 0.00 0.00 0.30", "O -1.93 0.00 -0.44 0.01", "O 1.89 -0.01 0.60 0.03", "O 0.35 -1.56 -1.20 0.06", "O -0.16 1.53 1.34 0.04", "O 0.44 1.67 -1.29 0.35", "O -0.15 -1.67 1.45 0.17"]}, "spin_on_all_atoms_by_element": {"HSE06": {"Ag": 0.3, "Ga": 0.0, "O": 0.7}, "DD-PBE0": {"Ag": 0.3, "Ga": -0.01, "O": 0.7}, "r²SCAN": {"Ag": 0.32, "Ga": 0.0, "O": 0.69}, "PBEsol": {"Ag": 0.3, "Ga": 0.01, "O": 0.69}}, "isotopes": {"¹⁰⁷Ag": {"I": "1/2", "γ/2π_MHz/T": -1.731, "natural_abundance_percent": 51.839, "tests_on_radicals": {"with pure d spin": {"all_electron_a_in_HSE06_MHz": 108, "VASP's_error_percent": {"HSE06": 2}}, "with s-like spin": {"all_electron_a_in_HSE06_MHz": -1759, "VASP's_error_percent": {"HSE06": 1, "r²SCAN": 1, "PBEsol": 0}}, "VASP's_error_in_b_in_HSE06_percent": 1}}, "¹⁷O": {"I": "5/2", "γ/2π_MHz/T": -5.774, "Q_barn": -0.0256, "natural_abundance_percent": 0.038, "tests_on_radicals": {"with s-like spin": {"all_electron_a_in_HSE06_MHz": -275, "VASP's_error_percent": {"HSE06": 3, "r²SCAN": 15, "PBEsol": 6}}, "with pure p spin": {"all_electron_a_in_HSE06_MHz": -58.8, "VASP's_error_percent": {"HSE06": 5, "r²SCAN": 69, "PBEsol": 19}}, "VASP's_error_in_b_in_HSE06_percent": 2}}, "⁶⁹Ga": {"I": "3/2", "γ/2π_MHz/T": 10.248, "Q_barn": 0.171, "natural_abundance_percent": 60.108, "tests_on_radicals": {"with s-like spin": {"all_electron_a_in_HSE06_MHz": 1783, "VASP's_error_percent": {"HSE06": -1, "r²SCAN": -3, "PBEsol": 0}}, "with pure p spin": {"all_electron_a_in_HSE06_MHz": -310, "VASP's_error_percent": {"HSE06": 22, "r²SCAN": 31, "PBEsol": 5}}, "VASP's_error_in_b_in_HSE06_percent": -2}}}, "about_the_shells": "No symmetry was imposed on the runs. The approximate point group has those of the crystal's operations that keep the nearby atoms within 0.07 Å (0.2 Å in a flexible network, if its bonds match), and the main spins and their couplings within 15%, in HSE06 or on a mesh if one was run. Spins and tensors are averaged over it, since the supercell and its k-point often have less symmetry than the defect. Where they split like nuclei by more than that, the group found is too low. A shell is the nuclei of one element that lie about as far from the defect's middle and whose principal values match within about 5% of the largest, by symmetry or by chance. Its values are their mean, and its place, neighbours and axis are those of one of them. Only the defect's own atoms, those with the most spin and the most strongly coupled are given, and none that lies nearly as close to the defect's image in the next cell. The values are for one frozen structure, whose spin can be gathered on fewer atoms than ESR finds. A real centre that hops or tunnels between like distortions shows their average, and one on another of the host's sites may differ.", "approximate_point_group": "C1", "shells": [{"nucleus": "¹⁰⁷Ag", "count": 1, "role": "the defect's own", "place_Å": "0.00 0.00 0.00", "from_the_nearest_atom_with_the_most_spin_Å": 2.15, "neighbours": "6 O at 1.98 to 2.22 Å", "spin_on_each_atom": {"HSE06": 0.304, "DD-PBE0": 0.305, "r²SCAN": 0.316, "PBEsol": 0.301}, "spin_in_its_sphere_in_HSE06": {"s": -0.005, "p": -0.006, "d": 0.325}, "isotropic_a_MHz": {"HSE06": 79.1, "DD-PBE0": 81.7, "r²SCAN": 63.1, "PBEsol": 35.4}, "core's_part_of_a_in_HSE06_MHz": 14.3, "axial_b_MHz": {"HSE06": -22.6, "DD-PBE0": -22.7, "r²SCAN": -21.0, "PBEsol": -21.2}, "principal_values_in_HSE06_MHz": [107, 96.0, 33.8], "axis_of_b_in_HSE06": "0.16 0.72 -0.68"}, {"nucleus": "¹⁷O", "count": 1, "role": "the one with the most spin in HSE06", "place_Å": "0.44 1.67 -1.29", "neighbours": "2 Ga at 1.85 to 1.95 Å and 1 Ag at 2.15 Å", "spin_on_each_atom": {"HSE06": 0.348, "DD-PBE0": 0.353, "r²SCAN": 0.313, "PBEsol": 0.29}, "spin_in_its_sphere_in_HSE06": {"s": 0.01, "p": 0.3}, "isotropic_a_MHz": {"HSE06": -66.3, "DD-PBE0": -67.2, "r²SCAN": -77.3, "PBEsol": -47.9}, "core's_part_of_a_in_HSE06_MHz": 48.8, "axial_b_MHz": {"HSE06": -57.1, "DD-PBE0": -58.0, "r²SCAN": -50.9, "PBEsol": -45.4}, "principal_values_in_HSE06_MHz": [-180, -9.49, -8.85], "axis_of_b_in_HSE06": "0.33 0.82 -0.47", "quadrupole_coupling_eQVzz/h_MHz": {"HSE06": 7.01, "DD-PBE0": 7.05, "r²SCAN": 6.43, "PBEsol": 6.25}, "η_in_HSE06": 0.69}, {"nucleus": "¹⁷O", "count": 1, "place_Å": "-0.15 -1.67 1.45", "from_the_nearest_atom_with_the_most_spin_Å": 4.36, "neighbours": "3 Ga at 1.87 to 2.04 Å and 1 Ag at 2.22 Å", "spin_on_each_atom": {"HSE06": 0.17, "DD-PBE0": 0.167, "r²SCAN": 0.181, "PBEsol": 0.182}, "spin_in_its_sphere_in_HSE06": {"s": 0.007, "p": 0.149}, "isotropic_a_MHz": {"HSE06": -50.1, "DD-PBE0": -50.6, "r²SCAN": -56.8, "PBEsol": -40.8}, "core's_part_of_a_in_HSE06_MHz": 24.6, "axial_b_MHz": {"HSE06": -28.9, "DD-PBE0": -28.6, "r²SCAN": -30.1, "PBEsol": -29.1}, "principal_values_in_HSE06_MHz": [-108, -21.2, -21.1], "axis_of_b_in_HSE06": "-0.07 0.80 -0.59", "quadrupole_coupling_eQVzz/h_MHz": {"HSE06": -1.91, "DD-PBE0": -1.91, "r²SCAN": -1.81, "PBEsol": -1.84}, "η_in_HSE06": 0.58}, {"nucleus": "⁶⁹Ga", "count": 1, "place_Å": "0.01 3.11 -0.06", "from_the_nearest_atom_with_the_most_spin_Å": 1.95, "neighbours": "6 O at 1.91 to 2.13 Å", "spin_on_each_atom": {"HSE06": -0.002, "DD-PBE0": -0.002, "r²SCAN": -0.002, "PBEsol": -0.001}, "spin_in_its_sphere_in_HSE06": {"s": -0.002, "p": -0.002, "d": 0.001}, "isotropic_a_MHz": {"HSE06": -44.3, "DD-PBE0": -44.7, "r²SCAN": -43.1, "PBEsol": -34.8}, "axial_b_MHz": {"HSE06": 0.66, "DD-PBE0": 0.66, "r²SCAN": 0.65, "PBEsol": 0.9}, "principal_values_in_HSE06_MHz": [-45.3, -44.7, -43.0], "axis_of_b_in_HSE06": "-0.34 0.23 0.91", "quadrupole_coupling_eQVzz/h_MHz": {"HSE06": 8.35, "DD-PBE0": 8.39, "r²SCAN": 8.13, "PBEsol": 8.09}, "η_in_HSE06": 0.09}, {"nucleus": "⁶⁹Ga", "count": 1, "place_Å": "-0.12 1.54 -3.05", "from_the_nearest_atom_with_the_most_spin_Å": 1.85, "neighbours": "4 O at 1.83 to 1.85 Å", "spin_on_each_atom": {"HSE06": 0.001, "DD-PBE0": 0.001, "r²SCAN": 0.001, "PBEsol": 0.003}, "spin_in_its_sphere_in_HSE06": {"s": -0.002, "p": -0.002, "d": 0.004}, "isotropic_a_MHz": {"HSE06": -36.7, "DD-PBE0": -37.1, "r²SCAN": -35.3, "PBEsol": -22.3}, "axial_b_MHz": {"HSE06": 2.6, "DD-PBE0": 2.61, "r²SCAN": 2.58, "PBEsol": 2.77}, "principal_values_in_HSE06_MHz": [-39.5, -39.1, -31.5], "axis_of_b_in_HSE06": "0.56 0.51 0.66", "quadrupole_coupling_eQVzz/h_MHz": {"HSE06": 12.9, "DD-PBE0": 12.9, "r²SCAN": 12.5, "PBEsol": 12.7}, "η_in_HSE06": 0.47}, {"nucleus": "¹⁷O", "count": 1, "place_Å": "0.35 -1.56 -1.20", "from_the_nearest_atom_with_the_most_spin_Å": 3.23, "neighbours": "2 Ga at 1.87 to 2.00 Å and 1 Ag at 2.00 Å", "spin_on_each_atom": {"HSE06": 0.056, "DD-PBE0": 0.057, "r²SCAN": 0.051, "PBEsol": 0.05}, "spin_in_its_sphere_in_HSE06": {"s": 0.002, "p": 0.049}, "isotropic_a_MHz": {"HSE06": -15.1, "DD-PBE0": -15.1, "r²SCAN": -18.7, "PBEsol": -13.6}, "core's_part_of_a_in_HSE06_MHz": 8.05, "axial_b_MHz": {"HSE06": -10.1, "DD-PBE0": -10.2, "r²SCAN": -9.13, "PBEsol": -8.53}, "principal_values_in_HSE06_MHz": [-35.2, -5.1, -4.89], "axis_of_b_in_HSE06": "-0.24 0.87 0.43", "quadrupole_coupling_eQVzz/h_MHz": {"HSE06": 8.38, "DD-PBE0": 8.39, "r²SCAN": 8.03, "PBEsol": 7.91}, "η_in_HSE06": 0.99}, {"nucleus": "¹⁷O", "count": 1, "place_Å": "-0.16 1.53 1.34", "from_the_nearest_atom_with_the_most_spin_Å": 2.7, "neighbours": "3 Ga at 1.92 to 2.13 Å and 1 Ag at 2.04 Å", "spin_on_each_atom": {"HSE06": 0.039, "DD-PBE0": 0.039, "r²SCAN": 0.04, "PBEsol": 0.041}, "spin_in_its_sphere_in_HSE06": {"s": 0.002, "p": 0.035}, "isotropic_a_MHz": {"HSE06": -13.9, "DD-PBE0": -13.9, "r²SCAN": -16.9, "PBEsol": -13.4}, "core's_part_of_a_in_HSE06_MHz": 5.75, "axial_b_MHz": {"HSE06": -7.33, "DD-PBE0": -7.32, "r²SCAN": -7.34, "PBEsol": -7.19}, "principal_values_in_HSE06_MHz": [-28.5, -6.64, -6.44], "axis_of_b_in_HSE06": "0.03 0.75 0.66", "quadrupole_coupling_eQVzz/h_MHz": {"HSE06": -5.36, "DD-PBE0": -5.36, "r²SCAN": -5.07, "PBEsol": -4.85}, "η_in_HSE06": 0.46}, {"nucleus": "⁶⁹Ga", "count": 1, "place_Å": "-0.01 -3.11 0.01", "from_the_nearest_atom_with_the_most_spin_Å": 4.97, "neighbours": "6 O at 1.93 to 2.04 Å", "spin_on_each_atom": {"HSE06": -0.001, "DD-PBE0": -0.001, "r²SCAN": -0.001, "PBEsol": -0.001}, "spin_in_its_sphere_in_HSE06": {"s": -0.001, "p": -0.001}, "isotropic_a_MHz": {"HSE06": -21.5, "DD-PBE0": -21.4, "r²SCAN": -22.3, "PBEsol": -19.3}, "axial_b_MHz": {"HSE06": 0.58, "DD-PBE0": 0.58, "r²SCAN": 0.6, "PBEsol": 0.66}, "principal_values_in_HSE06_MHz": [-22.2, -22.0, -20.3], "axis_of_b_in_HSE06": "0.26 0.69 -0.67", "quadrupole_coupling_eQVzz/h_MHz": {"HSE06": 11.1, "DD-PBE0": 11.2, "r²SCAN": 10.5, "PBEsol": 10.3}, "η_in_HSE06": 0.09}], "agreement_between_methods": {"about": "Each is against HSE06. The overlap is 1 − Σ|s − s′|/Σ(|s| + |s′|) over all atoms, and is 1 where their spins are the same. The counts and the mean are over the shells above that have a principal value of 5 MHz or more in HSE06, and the mean is of the changes' sizes, in the principal value whose axis lies nearest to that of HSE06's largest. DD-PBE0 has nearly HSE06's share of exact exchange in this host, so their agreement is little test.", "DD-PBE0": {"overlap_of_the_atoms'_spins": 0.99, "shells_with_the_same_sign_of_a": "8 of 8", "same_strongest_shell": true, "mean_change_in_the_largest_principal_value_percent": 1}, "r²SCAN": {"overlap_of_the_atoms'_spins": 0.96, "shells_with_the_same_sign_of_a": "8 of 8", "same_strongest_shell": true, "mean_change_in_the_largest_principal_value_percent": 6}, "PBEsol": {"overlap_of_the_atoms'_spins": 0.93, "shells_with_the_same_sign_of_a": "8 of 8", "same_strongest_shell": true, "mean_change_in_the_largest_principal_value_percent": 19}}, "host_crystal": {"space_group": "C2/m", "primitive_cell_Å": ["0.0000 3.0398 0.0000", "-1.3888 0.0000 5.6410", "6.1283 -1.5199 0.0022"], "supercell_matrix": [[-2, -2, -1], [-4, 1, 0], [1, -1, -2]], "nearest_image_Å": 12.6}, "run_times": ["a rough start in PBEsol or PBEsol+U, an HSE06 relaxation, and the couplings in HSE06 and then in the three other methods, in VASP (170 atoms): 10,912 s on 32 vCPUs (AMD EPYC)."]}